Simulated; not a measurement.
{"formula": "LaRhSi", "space_group": "P2_13", "property": "surface energy and work function", "of": {"face": "(1 0 0)", "termination": "Si, with La at 0.14 Å beneath it as cut"}, "method": {"name": "r²SCAN on a slab", "program": "dft", "known_error": "In our r²SCAN tests, work functions were 0.2 eV too low on average and up to 0.7 (37 faces of 16 crystals), and five elements' mean surface energies within 21% of measurement; compounds' are untested."}, "notes": ["The surface stress is rough: in our test on one face of a metal, it went from 0.8 to 1.9 N/m with the mesh and the thickness.", "The cut breaks 19.6 La–Si (3.32 to 3.58 Å), 9.8 La–La (3.92 Å), 9.8 La–Rh (3.14 to 3.16 Å) and 4.9 Rh–Si (2.32 Å) bonds per nm², for the two new faces together.", "The slab is bare and stoichiometric. A learned potential (PET-OMat) chose its cut and starting positions, from which r²SCAN relaxed it. A reconstruction may have been missed, and no other thickness was tried."], "values": {"surface_energy_J_per_m2": 1.46, "work_function_eV": 3.41, "tensile_surface_stress_averaged_over_directions_N_per_m": 1.3, "outer_atoms_move_out_from_slab_middle_A": {"Si": -0.18}}, "structure": {"cell": {"a": 6.392}, "sites": [["La", "4a", 0.1119, 0.1119, 0.1119], ["Rh", "4a", 0.8282, 0.8282, 0.8282], ["Si", "4a", 0.4094, 0.4094, 0.4094]], "relaxed_in": "r²SCAN", "starting_structure": "a calculated one from the Materials Project", "slab": {"atoms": 24, "thickness_A": 12.8, "surface_cell": {"a": 6.39, "b": 6.39, "gamma": 90.0}}}, "ground_state": {"method": "r²SCAN", "program": "dft", "energy_above_hull_meV_per_atom": 0, "magnetic_order": "none"}, "notes_on_the_results": {"notes": ["Another cut of this face gives 1.42 J/m²."]}, "run_times": {"this_property": ["The learned potential PET-OMat, first guess at the structure, which DFT may not use (12 atoms): 13 s on 4 vCPUs (AMD EPYC).", "The learned potential PET-OMat, screening and relaxations of candidate slabs, 3 runs (at most 112 atoms): from 63 s (1 face) to 3.6 min (9 faces) on 16 vCPUs, summing to 6.3 min.", "r²SCAN relaxation in a fixed cell, 5 runs (cell with vacuum): from 45 s (36 atoms, 16 k-points, 6 steps) to 5.9 min (72 atoms, 12 k-points, 7 steps) on 16 vCPUs (AMD EPYC), summing to 12 min.", "r²SCAN single point, 8 runs: from 30 s (12 atoms, 891 k-points) to 4.4 min (72 atoms, 24 k-points, cell with vacuum) on 16 vCPUs (AMD EPYC), summing to 11 min.", "r²SCAN single point (12 atoms, 648 k-points): 81 s on 4 vCPUs (AMD EPYC).", "Together these used 8.0 vCPU-hours.", "These runs were for 5 cuts of its faces together."]}}